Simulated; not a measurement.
{"formula": "LaAg2Ga", "space_group": "Amm2", "property": "optical response and colour of a metal", "method": {"name": "r²SCAN", "program": "dft", "known_error": "In our tests on 21 metals, its reflectance near 633 nm missed the measured one by 4 percentage points in the median, but by 19 to 28 in copper, TiN and AuAl₂, and in an earlier test by 38 in VN."}, "notes": ["The spectrum is that of independent particles, without local fields or spin–orbit coupling. The free electrons' damping isn't calculated, but taken as 0.1 eV. The transitions between bands are smeared by 0.1 eV, and their lifetimes, which would smooth peaks and dips, are left out.", "A reflectance is a flat surface's at normal incidence, and the colour is that of its mirror reflection in daylight. They and ε are means over polarisations. The film is free-standing and has that mean ε, and the sunlight is AM1.5G. The sphere is far smaller than the wavelength, and a value for a range is a mean over photon energy.", "r²SCAN puts the filled d bands of Ag too high, so any transitions from them begin too low, in a true metal by some tenths of an eV. r²SCAN misplaces the f levels of La, so the transitions from or to them are unreliable.", "The lowest plasmon is taken as the first energy at which ε₁ rises through zero with an ε₂ under 2, or under 5 if that zero is sharp. The strongest peak of energy loss can lie far higher. Over 8 eV ε₁ often grazes zero, so the plasmon can be many eV wide, and another zero could have counted. Its energy hasn't been tested against measurement."], "structure": {"cell": {"a": 7.011, "b": 4.648, "c": 10.767}, "sites": [["La", "2a", 0, 0, 0], ["La", "2b", 0.5, 0, 0.1897], ["Ag", "2a", 0, 0, 0.2886], ["Ag", "2b", 0.5, 0, 0.8872], ["Ag", "4c", 0.3034, 0, 0.482], ["Ga", "4c", 0.1882, 0, 0.7231]], "relaxed_in": "r²SCAN", "starting_structure": "a calculated one from the Alexandria database"}, "values": {"unscreened_plasma_energy_of_free_electrons_eV": 3.07, "least_unscreened_plasma_energy_over_polarisations_eV": 2.72, "polarisation_of_plasmon_and_onset": "along c", "lowest_plasmon_eV": 11.4, "interband_onset_eV": null, "reflectance_percent": {"450 nm": 53, "550 nm": 62, "633 nm": 60, "650 nm": 59}, "permittivity_at_633_nm": {"ε1": -5.4, "ε2": 21}, "interband_ε2": {"0.5 eV": 81, "0.75 eV": 55, "1 eV": 41, "1.25 eV": 34, "1.5 eV": 24, "2 eV": 21, "3 eV": 9.5, "5 eV": 6.3}, "plasmonic_quality_−ε1/ε2_at_633_nm": 0.25, "colour_CIELAB": {"L*": 82, "a*": -3, "b*": 7, "C*": 7}, "sunlight_absorbed_by_an_opaque_piece_percent": 38, "daylight_through_a_10_nm_film_percent": 25, "width_of_hyperbolic_range_eV": 0.0, "absorption_of_a_small_sphere_in_water_um2_per_um3": {"400 to 700 nm": 20, "700 to 1350 nm": 5.1}, "mean_interband_ε2_from_800_to_2500_nm": 44}, "ground_state": {"method": "r²SCAN", "program": "dft", "energy_above_hull_meV_per_atom": 68, "magnetic_order": "none"}, "notes_on_the_results": {"notes": ["The free electrons' plasma energy is 3.07 eV (2.7 along a, 3.2 along b and 3.3 along c). The plasmon is given for light polarised along c, where the crystal conducts best. With the transitions between bands, the lowest plasmon lies at 11.40 eV, where that polarisation's ε₁ rises through zero and ε₂, with the free electrons' part, is 0.91.", "For light polarised along c, the ε₂ of the transitions between bands is already over 1 at 0.3 eV, the lowest energy that is looked at, so no onset is given. A clear window, in which it stays under 1 just above the plasmon, is looked for only where the plasmon lies under 5 eV.", "At 633 nm, depending on the polarisation, it reflects 53% along a, 63% along b and 62% along c, a contrast of 10 points.", "The absorption of a small sphere of it in water has no strong, clear peak between 0.5 and 5 eV, but rises to 76 μm² per μm³ by 5 eV. The sphere's plasmon needs ε₁ near −3.5 and a small ε₂.", "From 3.73 eV to 3.94 eV, ε₁ is negative for one polarisation and positive for another, and that is the widest of several such stretches. But to count as hyperbolic it has to be larger in size than ε₂ in both, and no such range is 0.05 eV wide. Within that stretch it comes nearest at 3.84 eV, where ε is −1.9 + 8.9i along a, 0.16 + 7.7i along b and −2.4 + 7.1i along c."]}, "run_times": {"this_property": ["r²SCAN single point with independent-particle optics (8 atoms, 320 k-points, 80-point k-mesh for the optics, 138 bands, k·p interpolation between the k-points): 73 s on 4 vCPUs (AMD EPYC)."]}}